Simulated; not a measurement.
{"formula": "La8As4Se3S", "space_group": "R-3m", "property": "optical response and colour of a metal", "method": {"name": "r²SCAN+rVV10", "program": "dft", "known_error": "In our tests on 21 metals, its reflectance near 633 nm missed the measured one by 4 percentage points in the median, but by 19 to 28 in copper, TiN and AuAl₂, and in an earlier test by 38 in VN."}, "notes": ["The spectrum is that of independent particles, without local fields or spin–orbit coupling. The free electrons' damping isn't calculated, but taken as 0.1 eV. The transitions between bands are smeared by 0.1 eV, and their lifetimes, which would smooth peaks and dips, are left out.", "A reflectance is a flat surface's at normal incidence, and the colour is that of its mirror reflection in daylight. They and ε are means over polarisations. The film is free-standing and has that mean ε, and the sunlight is AM1.5G. The sphere is far smaller than the wavelength, and a value for a range is a mean over photon energy. The dip is the lowest clear local minimum from 390 to 750 nm, and its place is only rough.", "r²SCAN+rVV10 misplaces the f levels of La, so the transitions from or to them are unreliable.", "The lowest plasmon is taken as the first energy at which ε₁ rises through zero with an ε₂ under 2, or under 5 if that zero is sharp. The strongest peak of energy loss can lie far higher."], "values": {"unscreened_plasma_energy_of_free_electrons_eV": 4.04, "polarisation_of_plasmon_and_onset": "none, as they are those of the mean ε", "lowest_plasmon_eV": 1.47, "interband_onset_eV": null, "width_of_clear_window_above_plasmon_eV": 0.5, "reflectance_percent": {"450 nm": 28, "550 nm": 26, "633 nm": 17, "650 nm": 15}, "permittivity_at_633_nm": {"ε1": 5.5, "ε2": 1.2}, "dip_in_reflectance": {"wavelength_nm": 390, "reflectance_percent": 24}, "interband_ε2": {"0.5 eV": 1.7, "0.75 eV": 0.64, "1 eV": 0.28, "1.25 eV": 0.19, "1.5 eV": 0.23, "2 eV": 1.1, "3 eV": 5.1, "5 eV": 7.6}, "colour_CIELAB": {"L*": 57, "a*": -10, "b*": -5, "C*": 11}, "sunlight_absorbed_by_an_opaque_piece_percent": 58, "daylight_through_a_10_nm_film_percent": 66, "width_of_hyperbolic_range_eV": 0.0, "absorption_of_a_small_sphere_in_water_um2_per_um3": {"400 to 700 nm": 9.1, "700 to 1350 nm": 23}, "mean_interband_ε2_from_800_to_2500_nm": 0.48}, "structure": {"cell": {"a": 8.638, "c": 21.116}, "sites": [["La", "6c", 0, 0, 0.2526], ["La", "18h", 0.1647, 0.8353, 0.585], ["As", "3a", 0, 0, 0], ["As", "9e", 0.5, 0, 0], ["Se", "9d", 0.5, 0, 0.5], ["S", "3b", 0, 0, 0.5]], "relaxed_in": "r²SCAN+rVV10", "starting_structure": "a calculated one from the Alexandria database"}, "ground_state": {"method": "r²SCAN+rVV10", "program": "dft", "energy_above_hull_meV_per_atom": 4, "magnetic_order": "none"}, "notes_on_the_results": {"notes": ["With the transitions between bands, the lowest plasmon lies at 1.47 eV, where the mean ε₁ rises through zero and ε₂, with the free electrons' part, is 0.72. By axis, the lowest plasmons are: 1.47 eV across c and 1.48 eV along c.", "Up to 8 eV, the mean ε₂ of the transitions between bands has local peaks of 6.3 at 2.6 eV and 8.6 at 6.9 eV. It is already over 1 at 0.3 eV, the lowest energy that is looked at, so no onset is given. But it falls under 1 higher up. Counting only energies below 5 eV, it stays there longest from 0.63 eV, and that stretch ends at 1.98 eV. It stays under 1 from the plasmon up to 1.98 eV, which is a clear window of 0.50 eV.", "Between 0.5 and 5 eV, a small sphere of it in water absorbs with its most prominent peak at 1.27 eV, where its cross-section for each volume is 138 μm² per μm³ and ε is −3.5 + 0.98i. The sphere's plasmon needs ε₁ near −3.5 and a small ε₂.", "From 6.75 eV to 6.99 eV, ε₁ is negative for one polarisation and positive for another. But to count as hyperbolic it has to be larger in size than ε₂ in both, and no such range is 0.05 eV wide. Within that stretch it comes nearest at 6.90 eV, where ε is −1.1 + 8.7i across c and 1.1 + 8.6i along c."]}, "run_times": {"this_property": ["r²SCAN+rVV10 single point with independent-particle optics (16 atoms, 5×5×5 k-mesh, 322 bands, k·p interpolation between the k-points): 80 s on 16 vCPUs (AMD EPYC)."]}}